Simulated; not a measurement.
{"formula": "Ba2NpO5", "space_group": "C2/c", "property": "Bader charges", "method": {"name": "r²SCAN+U (U = 1 eV on Np), with Bader's analysis of the density", "program": "our DFT code", "known_error": "In our tests on over 100 crystals, our DFT code's and VASP's mean charges of an element differed by 0.01 e in the median, and by about 0.3 e at most, in perchlorates, where our DFT code's match a calculation with all the electrons."}, "notes": ["Sites are numbered by element in the order of the structure's list, and are given only where an element's atoms differ by 0.05 e or more.", "A Bader charge is not an oxidation state: in a salt it's usually smaller, and in an alloy it also counts how the atoms share the space.", "Our own script averages the atoms' charges, and gives any maximum of the density on a bond between two like atoms of a non-metal or metalloid to those atoms.", "The values leave out spin–orbit coupling.", "The remaining notes are on the crystal's structure and ground state.", "The ground state's moments on neptunium are the spins alone, without the orbital moments that spin–orbit coupling brings. The real moments on neptunium, and their order, may be quite different, or they may vanish.", "With spin–orbit coupling a gap in r²SCAN+U is usually too narrow, so it needn't be nearer the real one than the gap without.", "r²SCAN+U can choose the wrong magnetic order, or give one to a crystal that really has none."], "structure": {"cell": {"a": 12.176, "b": 5.971, "c": 8.443, "beta": 109.88}, "sites": [["Ba", "8f", 0.1666, 0.4651, 0.3317], ["Np", "4a", 0, 0, 0], ["O", "4e", 0, 0.1106, 0.25], ["O", "8f", 0.1279, 0.2198, 0.0335], ["O", "8f", 0.1288, 0.2358, 0.5926]], "relaxed_in": "r²SCAN+U (U = 1 eV on Np)", "starting_structure": "a calculated one from the Alexandria database"}, "values": {"mean_charges_e": {"Ba": 1.6, "Np": 2.8, "O": -1.2}, "charges_of_unlike_sites_e": {"O1": -1.22, "O2": -1.16, "O3": -1.22}, "mean_basin_volumes_Å3": {"Ba": 25.0, "Np": 14.4, "O": 16.0}}, "ground_state": {"method": "r²SCAN+U", "program": "our DFT code", "energy_above_hull_meV_per_atom": 0, "magnetic_order": "antiferromagnetic"}, "run_times": {"this_property": ["Our DFT code, r²SCAN+U single point with Bader charges (16 atoms, 162 k-points, spin-polarised): 2.1 min on 16 vCPUs (Intel Xeon)."]}}